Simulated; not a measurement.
{"formula": "C16H14MnN3O4", "space_group": "P-1", "property": "Bader charges", "method": {"name": "r²SCAN+rVV10, with Bader's analysis of the density", "program": "our DFT code", "known_error": "In our tests on over 100 crystals, our DFT code's and VASP's mean charges of an element differed by 0.01 e in the median, and by about 0.3 e at most, in perchlorates, where our DFT code's match a calculation with all the electrons."}, "notes": ["Sites are numbered by element in the order of the structure's list, and are given only where an element's atoms differ by 0.05 e or more.", "A Bader charge is not an oxidation state: in a salt it's usually smaller, and in an alloy it also counts how the atoms share the space.", "Our own script averages the atoms' charges, and gives any maximum of the density on a bond between two like atoms of a non-metal or metalloid to those atoms.", "The remaining notes are on the crystal's structure and ground state.", "In a crystal of molecules, the gap in r²SCAN+rVV10 was typically 35 to 45% narrower than by G₀W₀ in our tests."], "values": {"mean_charges_e": {"N": -1.31, "H": 0.09, "Mn": 1.29, "C": 0.39, "O": -1.22}, "charges_of_unlike_sites_e": {"N1": -1.27, "N2": -1.29, "N3": -1.37, "H1": 0.05, "H2": 0.11, "H3": 0.03, "H4": 0.55, "H5": 0.03, "H6": 0.03, "H7": 0.08, "H8": 0.12, "H9": 0.05, "H10": 0.05, "H11": 0.03, "H12": 0.06, "H13": 0.0, "H14": 0.02, "C1": 0.04, "C2": 0.37, "C3": 0.43, "C4": 0.39, "C5": 0.66, "C6": 1.08, "C7": 0.96, "C8": 0.71, "C9": -0.02, "C10": -0.06, "C11": 0.95, "C12": -0.05, "C13": 0.91, "C14": -0.01, "C15": -0.04, "C16": -0.01}, "mean_basin_volumes_Å3": {"N": 12.8, "H": 6.3, "Mn": 7.9, "C": 9.7, "O": 18.2}}, "structure": {"cell": {"a": 7.115, "b": 8.969, "c": 12.779, "alpha": 107.67, "beta": 104.1, "gamma": 92.86}, "sites": [["N", "2i", 0.0128, 0.222, 0.1468], ["N", "2i", 0.1469, 0.4404, 0.3636], ["N", "2i", 0.1536, 0.6684, 0.4938], ["H", "2i", 0.0024, 0.6019, 0.1571], ["H", "2i", 0.0159, 0.7919, 0.3821], ["H", "2i", 0.0258, 0.6679, 0.9792], ["H", "2i", 0.15, 0.7472, 0.5719], ["H", "2i", 0.1834, 0.5291, 0.8367], ["H", "2i", 0.2066, 0.3817, 0.1225], ["H", "2i", 0.2241, 0.8656, 0.9929], ["H", "2i", 0.2674, 0.4764, 0.5419], ["H", "2i", 0.2592, 0.0786, 0.6385], ["H", "2i", 0.3753, 0.1381, 0.0474], ["H", "2i", 0.3692, 0.3884, 0.7137], ["H", "2i", 0.4048, 0.6841, 0.2661], ["H", "2i", 0.4574, 0.5392, 0.1513], ["H", "2i", 0.4806, 0.651, 0.0093], ["Mn", "2i", 0.1902, 0.2092, 0.2936], ["C", "2i", 0.0242, 0.501, 0.817], ["C", "2i", 0.0499, 0.3575, 0.1112], ["C", "2i", 0.0624, 0.5418, 0.3089], ["C", "2i", 0.0664, 0.6837, 0.3904], ["C", "2i", 0.1421, 0.8768, 0.912], ["C", "2i", 0.2001, 0.5215, 0.4747], ["C", "2i", 0.2063, 0.0063, 0.2283], ["C", "2i", 0.1844, 0.9796, 0.7583], ["C", "2i", 0.2198, 0.9982, 0.8766], ["C", "2i", 0.281, 0.0945, 0.7285], ["C", "2i", 0.3282, 0.1932, 0.4262], ["C", "2i", 0.3451, 0.1291, 0.9581], ["C", "2i", 0.4125, 0.2688, 0.2695], ["C", "2i", 0.3948, 0.229, 0.8105], ["C", "2i", 0.4271, 0.2457, 0.9265], ["C", "2i", 0.4806, 0.3555, 0.7752], ["O", "2i", 0.0676, 0.8593, 0.6787], ["O", "2i", 0.2122, 0.8735, 0.1877], ["O", "2i", 0.4197, 0.175, 0.5081], ["O", "2i", 0.4381, 0.6952, 0.7434]], "relaxed_in": "r²SCAN+rVV10", "starting_structure": "a measured one from the Crystallography Open Database"}, "ground_state": {"method": "r²SCAN+rVV10", "program": "our DFT code", "energy_above_hull_meV_per_atom": 228, "magnetic_order": "none"}, "notes_on_the_results": {"notes": ["The basins leave out 3% of the cell, where the density is under 0.001 electrons per bohr³.", "The remaining notes are on the crystal's structure and ground state.", "Its volume ends 6% smaller than in the measured structure from which it began. The calculation leaves out thermal and zero-point expansion."]}, "run_times": {"this_property": ["Our DFT code, r²SCAN+rVV10 single point with Bader charges (76 atoms, 72 k-points): 69 s on 16 vCPUs (AMD EPYC)."]}}